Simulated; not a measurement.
{"formula": "La2S3", "space_group": "Pnma", "property": "orbital make-up of the electronic states", "method": {"name": "r²SCAN+rVV10, with Löwdin's projections of the states", "program": "our DFT code", "known_error": "In our tests on 61 crystals, our DFT code and VASP agreed within 0.05 eV on a centre and 1 point on a share nine times in ten, but another choice of orbitals often changes a share by 10 to 60% of itself, and typically moves a centre by 0.1 eV, or by 0.3 for an early metal's d and 0.7 for a metal's p."}, "notes": ["Our DFT code projects the states on free atoms' orbitals, made orthogonal by Löwdin's method, and our own script averages over energy, so counts and shares are approximate.", "A shell's centre is the mean energy of the middle 80% of its filled states, over all its element's atoms, and its marks are the means around their 10% and 90% points. Its count includes its share of the bonds, so a formally empty shell has one too.", "Energies are from the valence-band top, and states are counted down to −12 eV, or −17 for La 5d and S 3p. A shell may have gaps between its marks, so its centre is a mean and needn't be a level. Weight in a distant band can pull a mark far out, and the centre too.", "The shares of the highest filled and the lowest empty state are means over any states that are degenerate with them. Those within 0.3 eV can differ, since a flatter band nearby can outweigh that state.", "The rest of the states lies in shells that aren't named, such as most elements' outer s, or in no orbital, as between the atoms. Most metals' empty p shells aren't projected on, so their neighbours' counts and shares take in part of that weight.", "The d shell of La is wide enough to take in part of the neighbours' states, so its weight in the filled states can be too high.", "The f shell of La is empty in the free atom, so its count is mixed in from other states, and its weight in the filled states depends much on the projection.", "r²SCAN puts the empty f levels of La too low, so their share of the lowest empty states can be too high.", "The remaining notes are on the crystal's structure and ground state.", "A crystal with this formula and space group has been made, but this one began from another, predicted structure, and needn't have the same arrangement of atoms.", "The gap in r²SCAN+rVV10 is typically 20 to 30% too narrow, by our tests."], "caution": "The crystal's structure or ground state is in some doubt; see the notes after the results.", "values": {"filled_shells": {"La 5d": {"electrons_per_atom": 1.8, "centre_eV": null, "lower_mark_eV": null, "upper_mark_eV": -1.0}, "La 4f": {"electrons_per_atom": 0.2, "centre_eV": -1.42, "lower_mark_eV": -4.8, "upper_mark_eV": -0.5}, "S 3p": {"electrons_per_atom": 4.7, "centre_eV": -1.88, "lower_mark_eV": -3.2, "upper_mark_eV": -0.7}}, "shares_within_0.3_eV_of_the_valence_band_top_percent": {"S 3p": 84, "La 5d": 8, "La 4f": 5, "the rest": 3}, "shares_within_0.3_eV_of_the_conduction_band_bottom_percent": {"La 5d": 83, "S 3p": 7, "La 4f": 5, "the rest": 5}, "shares_of_the_highest_filled_state_percent": {"S 3p": 85, "La 5d": 7, "La 4f": 6, "the rest": 3}, "shares_of_the_lowest_empty_state_percent": {"La 5d": 87, "S 3p": 6, "La 4f": 2, "the rest": 6}}, "structure": {"cell": {"a": 11.174, "b": 4.121, "c": 10.866}, "sites": [["La", "4c", 0.0077, 0.25, 0.186], ["La", "4c", 0.1908, 0.25, 0.5071], ["S", "4c", 0.1207, 0.25, 0.9446], ["S", "4c", 0.2708, 0.25, 0.201], ["S", "4c", 0.4524, 0.25, 0.8735]], "relaxed_in": "r²SCAN+rVV10", "starting_structure": "a calculated one from the Alexandria database"}, "ground_state": {"method": "r²SCAN+rVV10", "program": "our DFT code", "energy_above_hull_meV_per_atom": 6, "magnetic_order": "none"}, "notes_on_the_results": {"notes": ["Part of La 5d lies far down, among the s bands, which pull its lower mark down to −11.4 eV, and can pull its centre too, which comes out at −3.32 eV, so neither is given as a value.", "The remaining notes are on the crystal's structure and ground state.", "The crystal lies 6 meV per atom above another structure of this formula, a measured one (COD 1527122) in space group Pnma too but with its atoms arranged differently."]}, "run_times": {"this_property": ["Our DFT code, r²SCAN+rVV10 single point with density of states (20 atoms, 54 k-points, 350-point k-mesh for the density of states): 44 s on 16 vCPUs (AMD EPYC)."]}}